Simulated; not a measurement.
{"film": "Al3Ta", "face": "Al₃Ta(110)", "precursor": "TaCp(CO)4", "co_reactants": ["Al(CH3)3"], "abbreviations": {"CpH": "cyclopentadiene, C5H6", "Cp": "cyclopentadienyl, C5H5"}, "about": "A calculated cycle of thermal atomic layer deposition (ALD), in growth on one face of the film itself, so it says nothing of nucleation on another material. Its values are calculated, and use a measurement only where they say so. The precursor and the process may never have been tried, and volatility wasn't calculated. * marks an adsorbed species, (g) a gas and (s) a solid. Formulas show which atoms are joined, and no multiple bonds.", "caveat": "In rev-vdW-DF2's tests of this slab with Cl, CO and an adatom, a finer k-mesh than the energies' moved an energy of adsorption by up to 0.01 eV (0.7%), a wider cell (where the site was the same) by 0.01 eV (0.6%), and more held layers by 0.04 eV (2.3%), where the percentages are of those energies' mean size.", "series": ["Thermal ALD on Al₃Ta(110) with Al(CH3)3, in which the metal's precursor changes", "Thermal ALD on Al₃Ta(110) from TaCp(CO)4, in which the co-reactant changes", "Thermal ALD from TaCp(CO)4 and Al(CH3)3, in which the film or its face changes"], "conditions": "TaCp(CO)4 at 10 Pa for 2 s, then Al(CH3)3 at 100 Pa for 10 s, each followed by 5 s in vacuum. Single Al(CH3)3 units are in equilibrium with larger molecules, which are taken to land as such units with no barrier.", "method": {"slab": "The slab was cut from the crystal at rev-vdW-DF2's lattice (a = 3.846, c = 8.550 Å), and is 8.1 Å thick, with its lowest 57% of atoms held and Al outermost. In rev-vdW-DF2 it had the lowest surface energy of 23 endings of 9 low-index faces that aren't polar, each in its smallest cell, at chemical potentials midway between those of the film's equilibria with its two neighbouring solids.", "dft": "Plane-wave PAW DFT in our DFT code. Each adsorbed fragment and each step was calculated alone on a slab about 11 to 14 Å wide. Learned potentials proposed poses and paths, and rev-vdW-DF2 gave the structures and the adsorbates' harmonic vibrations. r²SCAN+rVV10, optB88-vdW and RPBE are single points on those. optB88-vdW is close kin to rev-vdW-DF2, so their agreement shows little. RPBE has no dispersion, and can leave a molecule unbound on those structures, which acts as a false barrier to its landing, so its kinetics means little for bulky precursors.", "network": "The steps were listed by rule: the loss of each ligand, the scissions of small fragments, chosen transfers of H and of ligands, and the ways to volatile products. A step outside that list may be faster. A metal complex or silane that any of our cycles doses is taken only in the pose in which it lands, even where a step makes it on the face. Some have a form that is lower by 0.2 to about 2 eV, so such a step can be far too slow. A larger ligand breaks down only by the one or two routes that a rough search with the learned potential PET-MAD found easiest, and takes H in one order. That choice matters: for one Ru precursor, adding other cycles' carbon fragments cut the growth 7 to 600 times, and the precursor's own deposition thousands of times. The co-reactant by itself runs on all this cycle's steps, which depend on the precursor's ligands, so its own deposit, and whether growth counts as self-limited, can differ greatly between cycles on one face.", "rates": "Harmonic transition-state theory, on the adsorbates' own modes less a saddle's lowest, with those under 50 cm⁻¹ raised to that, and ideal gases with their full entropy. There's no tunnelling, and equivalent paths count once. Diffusion and a molecule's landing in its adsorbed state are assumed to have no barrier. An atom joins or leaves a solid, with no barrier, as a bare adatom. On a flat face a lone one usually lies well above the solid, so the last ligand may leave more easily at a real step or island. A metal atom can also do so with one of the face's O, as at a kink, and in a further run with one halogen. Either can give etching, which may or may not be real. Where DFT's layers of a compound film's own elements, or of Al or Zn, gather into islands, atoms also pass straight between those and the solids, which can speed etching as well as growth, though a step's values are a lone adatom's. Other atoms first have to leave theirs.", "simulation": "Our own mean-field rate equations, with 15 sites a nm² and nothing fitted to measurements, ran from the clean face for up to 100 cycles. Residues can go on building up for thousands, so even a growth that isn't marked as still changing may later fall, or stop. By-products never return, one with a metal, Si or B but no C or H leaves no faster than its vapour pressure in that functional allows (where it isn't also a reactant, and the calculated solids and 100 Pa of O2 can make it up; RPBE's is often many powers of ten above the others', and can give false etching), and the face keeps its structure. In a cycle, residues stay on top and block the face, and a solid that their chemical potentials favour is only noted. The precursor was also run by itself, on the steps that all its cycles on this face share, and once more with its metal's carbides, nitrides, oxides and phosphides free to grow and one atomic layer of the film within reach. Any carbon of its own can also become graphite, with no barrier, in a third such run, and in no other. In those three its own O, and its N except on a nitride, are crowded as its other fragments are. No other solid has a surface of its own, so the model can miss the growth of an oxide that ends a real window. The cycles ended sooner only where they repeated exactly, or were very slow to integrate. Any others are marked as still changing if their deposit varied by over 5% plus 0.005 atoms a nm² in the last 30, unless they swing. A swing's mean can depend on the time steps. The metal and each calculated compound of the film's two elements can grow, with no barrier to nucleation or to mixing, though a bare metal atom reaches a compound only through its pure solid, and one atomic layer of the earlier film can react in each cycle, or in the whole of a reactant's run by itself. Many windows rest on that depth. Bare foreign adatoms that are under 1e-20 a site name no solid, unless the face also holds islands of them, or bare carbon chains.", "crowding": "A fragment's binding weakens as in DFT's layers of it, or of one with the same two or more atoms other than H, and steeply beyond the densest, which a small cell can make too sharp for a large ligand. Any other, and NH3, is raised by the layer's spreading pressure times its van der Waals footprint, and if it's volatile by at most its binding. Any attraction in DFT's layers is left out, unless single atoms gather into islands. A gas with a calculated vapour pressure counts as volatile above 1e-4 Pa, a sharp switch that can itself start or stop the growth. Only this cycle's own layers lend their curves, so another cycle on this face may crowd the same fragment differently. A molecule that may lie on top of the layer takes almost no room, so one that evaporates slowly can pile up past a layer. A metal complex's saddle is raised as its reactants are, and any other by the mean of its two sides. There are no hydrogen bonds between unlike species, so NH3 and H2O are hindered too much. In 5678 of our rev-vdW-DF2 calculations of a fragment or a saddle in a layer of another, made after this rule was chosen, the mean rise was 0.52 eV, and 0.80 eV by this rule, whose mean error was 0.50 eV (77% of the rises' mean size). 40% of those layers were of O, CO, Cl or F, and 75% on pure metals. A full layer can jam, since a step's products need their whole size in it, which can give a false lack of growth. Growth can be very sensitive to those sizes: making one residue 7% smaller cut one cycle's a hundredfold, and giving fragments that differ only in H their own sizes, in place of one, moved some onsets by over 200 K, in several functionals alike. The model also assumes that H crowds only H, that bare metal atoms crowd only each other, that a co-reactant's own O, N, halogen, Si, B, Al or Zn species crowd only each other (but for O beside a halide or oxide precursor), and that all the rest crowd each other. In DFT's layers those groups do crowd each other. The assumption stands in for a real layer's defects and for reactions on top of it, so the groups' amounts can add up to more than a real face holds. One further run has a single group. Where a layer was calculated in two cells, and its lone fragment binds more strongly in the wider one than in the narrower, that gain is left out, as is any smaller repulsion."}, "checks_against_measurements": ["This model missed our pass mark against published processes (70% of each outcome right, and temperatures within 50 K, better than guessing their median and 75% in order). So did an earlier version, whose cases guided its changes. It ran at its own doses, on flat faces, and is fitted to no case, but wasn't built blind to any. Growth counted, self-limited or not, at any temperature that the paper tried, unless one foreign solid stayed favoured. The figures are rev-vdW-DF2's. Its new cases are too few for a pass. Of 6 processes that grew the metal, it grew it in 3, but all of those are just old cases with one more dose. In 6 that grew an oxide or a nitride, it grew no metal, but nothing else either. For 7 precursors, its temperatures of decomposition were a mean 219 K from the published ones (42% of the absolute temperature; +162 K with its sign), or 120 K (23%; +40 K) if their carbon can become graphite, against 85 K for guessing their median. Many of the published ones are only upper bounds, and one is disputed. On the old cases, which are no test of the changes, it grew the metal in 19 of the 24 that did (RPBE in 4, and rev-vdW-DF2 in 2 if every adsorbate crowds every other), and wrongly in 3 of the 11 that didn't. It was off by 78 K (16%; +58 K) in 18 lowest reported temperatures of growth, against 47 K for guessing, and by 267 K (50%; +255 K) in 8 of decomposition, or 126 K (24%; +37 K) with graphite, against 86 K. Temperatures outside 50 to 650 °C count as those ends, and without graphite 9 of the 15 precursors didn't decompose below 650 °C. Most of the processes that grew the metal burn the ligands of Ru, Rh or Ir, and none confirms the model's growth from a chloride, or of a silicide or an aluminide.", "Against the tabulated enthalpies of 26 whole reactions of 12 precursors (halides, carbonyls and RuO₄), for each molecule of precursor, the mean absolute error was 1.57 eV (47% of the mean size) in rev-vdW-DF2, 1.59 (47%) in r²SCAN+rVV10, 1.94 (57%) in optB88-vdW and 1.76 (52%) in RPBE. Every one was too far uphill in every method, so the methods' spread doesn't show this error. VASP repeated three of them in all but RPBE, and was a further 0.05 to 0.36 eV uphill (2% to 13% of the error). In rev-vdW-DF2, 93 differences between them of over 0.3 eV (5.1 on average) were 15% off, and 95% had the right sign. So rev-vdW-DF2 missed our pass mark (0.5 eV and 15%). For 3 that burn two precursors' ligands, the mean absolute error was 5.53 eV (8.9% of the mean size) in rev-vdW-DF2, 4.46 (7.1%) in r²SCAN+rVV10, 5.67 (9.1%) in optB88-vdW and 4.88 (7.8%) in RPBE. So rev-vdW-DF2 missed our pass mark (the same).", "Against 15 barriers of small molecules on Ru, Rh, Ir and NiAl, derived from measurements (three are those of functionals that match molecular beams, one of them RPBE), the mean absolute error was 0.41 eV (46% of the mean size) in rev-vdW-DF2, 0.50 (55%) in r²SCAN+rVV10, 0.35 (39%) in optB88-vdW and 0.16 (18%) in RPBE. On average rev-vdW-DF2 put the 7 from the gas 0.56 eV (77%) too low, the 5 splittings on the surface 0.29 eV (31%) too low and the 3 recombinations 0.28 eV (22%) too high. In rev-vdW-DF2, 29 differences between them of over 0.2 eV (0.87 on average) were 58% off, and 86% had the right sign. So rev-vdW-DF2 missed our pass mark (0.2 eV and 25%, with differences under 50% off and 85% right in sign). RPBE met it. Trends between faces are barely tested. No measured case had a halogen, a precursor or a large ligand, or was on Mo or a silicide.", "Against 9 binding energies of H, O and small molecules on Ru, Rh and Ir, derived from measurements, the mean absolute error was 0.33 eV (29% of the mean size) in rev-vdW-DF2, 0.49 (43%) in r²SCAN+rVV10, 0.33 (29%) in optB88-vdW and 0.29 (25%) in RPBE. In rev-vdW-DF2, all of them were too strong. RPBE's error is mostly that of NH₃ and two alkanes, which it binds too weakly or not at all. In rev-vdW-DF2, 7 differences between them of over 0.2 eV (0.61 on average) were 25% off, and 100% had the right sign. So rev-vdW-DF2 missed our pass mark (0.2 eV and 25%, with differences under 50% off and 85% right in sign). Trends between faces are barely tested. No measured case had a halogen, a precursor or a large ligand, or was on Mo or a compound."], "this_network": {"fragments": 74, "steps": {"with a saddle": 98, "with no saddle on their lowest proposed path": 1, "with an estimated top": 6, "dropped, since a fragment of theirs falls apart by itself": 1}, "layers": 15}, "how_steps_are_given": "Each functional's list is the reaction energy and the barrier (electronic, in eV), and log10 of the rate constant per second at 200, 300 and 400 °C. All are for the bare face, and count from reactants that lie apart, so crowding changes them. A rate is the constant times each reactant's coverage, and a landing's is for one site at its dose's pressure. The bonds and the prefactor are rev-vdW-DF2's, and the prefactor goes with the electronic barrier at 300 °C. The lists of fastest steps rank only scissions, chosen transfers and desorption, and not additions or most other reverse steps, which may be faster.", "cycle": {"simulation": "rev-vdW-DF2's at 400 °C", "outcome": "the cycles deposit an excess of the co-reactant's metal, with solid C favoured; the co-reactant by itself, from the clean face, goes on depositing its own metal", "route": "A closed route for one unit of film, which doesn't run at any useful rate. It's pieced together from the commonest steps in any of that simulation's cycles, with a preference for taking up a co-reactant and for ordinary by-products.", "net": {"reaction": "TaCp(CO)4(g) + 3 Al(CH3)3(g) → Al3Ta(s) + CpH(g) + 5/2 C2H4(g) + 4 CO(g) + 4 CH4(g)", "electronic energy, and free energy at 200, 300 and 400 °C with each gas at 1 bar, in eV": {"rev-vdW-DF2": [2.63, -1.56, -2.39, -3.19], "r²SCAN+rVV10": [2.76, -1.43, -2.25, -3.06], "optB88-vdW": [3.03, -1.16, -1.98, -2.79], "RPBE": [1.87, -2.32, -3.14, -3.95]}, "agreement": "The functionals agree on the sign at 300 °C, where they differ by up to 1.16 eV, or 48% of its mean size.", "by_other_methods": {"about": "Enthalpy at 298 K, partly from measurement. The gases and the solid's free atoms are in each method, in Gaussians, with rev-vdW-DF2's vibrations. The atoms condense by their elements' measured enthalpies of sublimation (CRC Handbook, 2000), and a compound forms from its elements in rev-vdW-DF2. It has no spin–orbit coupling, whose lowering of a heavy atom would put deposition further downhill. No rate or simulation uses it. Against the tabulated enthalpies of 12 reductions of gaseous halides and oxides by H₂, the mean absolute error was 0.46 eV (20% of the mean size) in ωB97M-V, 0.55 (23%) in ωB97M(2) and 0.35 (15%) in CCSD(T). So ωB97M-V missed our pass mark (0.5 eV and 15%). On the 26 reactions by which the slabs' methods were checked, the mean absolute error was 0.72 eV (21% of the mean size) in ωB97M-V, 0.85 (25%) in ωB97M(2) and 0.32 (9.4%) in CCSD(T). On the 3 that burn ligands, the mean absolute error was 1.68 eV (2.7% of the mean size) in ωB97M-V, 1.68 (2.7%) in ωB97M(2) and 0.32 (2.1%) in CCSD(T) (on the 1 that gave a value). No scored case had Rh or Ir.", "enthalpy_at_25_°C_eV": {"CCSD(T)": 1.14, "ωB97M-V": 1.27, "ωB97M(2)": 2.04}}}, "doses": [{"dose": "TaCp(CO)4", "sum": "TaCp(CO)4(g) + Ta(Cp)* + 3 Al* → Al3Ta(s) + Ta(cyclo[CCHCHCHCH])* + CpH(g) + 4 CO(g)", "steps": [{"step": "TaCp(CO)4(g) → TaCp(CO)4*", "rev-vdW-DF2": [-0.85, 0.0, 3.6, 3.6, 3.6], "r²SCAN+rVV10": [-0.93, 0.0, 3.6, 3.6, 3.6], "optB88-vdW": [-0.89, 0.0, 3.6, 3.6, 3.6], "RPBE": [1.12, 1.12, -14.2, -12.0, -10.4]}, {"step": "TaCp(CO)4* → TaCp(CO)3* + CO*", "rev-vdW-DF2": [-1.1, 0.27, 8.8, 9.3, 9.6], "r²SCAN+rVV10": [-1.11, 0.28, 8.7, 9.2, 9.5], "optB88-vdW": [-1.07, 0.21, 9.4, 9.8, 10.0], "RPBE": [-1.16, 0.24, 9.1, 9.5, 9.8], "bonds_at_the_saddle": "Ta–C 3.09 Å", "log10_prefactor": 11.7}, {"step": "TaCp(CO)3* → TaCp(CO)2* + CO*", "rev-vdW-DF2": [-0.15, 1.15, 1.1, 3.2, 4.7], "r²SCAN+rVV10": [-0.13, 1.31, -0.6, 1.9, 3.6], "optB88-vdW": [-0.07, 1.18, 0.8, 3.0, 4.6], "RPBE": [-0.27, 0.95, 3.3, 5.0, 6.3], "bonds_at_the_saddle": "Ta–C 2.27 Å", "log10_prefactor": 13.4}, {"step": "TaCp(CO)2* → TaCp(CO)* + CO*", "rev-vdW-DF2": [0.16, 0.55, 7.2, 8.2, 8.9], "r²SCAN+rVV10": [0.23, 0.57, 6.9, 8.0, 8.7], "optB88-vdW": [0.23, 0.6, 6.7, 7.8, 8.5], "RPBE": [0.3, 0.73, 5.3, 6.6, 7.6], "bonds_at_the_saddle": "Ta–C 2.52 Å", "log10_prefactor": 13.0}, {"step": "TaCp(CO)* → Ta(Cp)* + CO*", "rev-vdW-DF2": [1.15, 1.67, -4.4, -1.3, 0.9], "r²SCAN+rVV10": [1.24, 1.86, -6.3, -2.9, -0.4], "optB88-vdW": [1.17, 1.68, -4.4, -1.3, 0.9], "RPBE": [0.85, 1.67, -4.3, -1.2, 1.0], "bonds_at_the_saddle": "Ta–O 2.76 Å", "log10_prefactor": 13.5}, {"step": "Ta(Cp)* → Ta* + (Cp)*", "rev-vdW-DF2": [2.09, 2.62, -14.4, -9.6, -6.2], "r²SCAN+rVV10": [2.49, 3.02, -18.7, -13.1, -9.2], "optB88-vdW": [2.02, 2.51, -13.3, -8.7, -5.4], "RPBE": [2.18, 2.71, -15.4, -10.4, -6.9], "bonds_at_the_saddle": "Ta–C 3.35 Å", "log10_prefactor": 13.4}, {"step": "Ta(Cp)* → Ta(cyclo[CCHCHCHCH])* + H*", "rev-vdW-DF2": [0.81, 1.74, -4.2, -1.2, 0.8], "r²SCAN+rVV10": [0.97, 1.92, -6.0, -2.8, -0.5], "optB88-vdW": [0.79, 1.8, -4.7, -1.7, 0.4], "RPBE": [1.0, 1.95, -6.4, -3.0, -0.7], "bonds_at_the_saddle": "C–H 1.58 Å", "log10_prefactor": 14.1}, {"step": "(Cp)* + H* → CpH*", "rev-vdW-DF2": [0.12, 0.69, 5.7, 7.0, 7.9], "r²SCAN+rVV10": [0.15, 0.69, 5.8, 7.0, 7.9], "optB88-vdW": [0.12, 0.79, 4.7, 6.1, 7.1], "RPBE": [0.13, 0.79, 4.7, 6.1, 7.2], "bonds_at_the_saddle": "C–H 1.41 Å", "log10_prefactor": 13.1}, {"step": "CpH* → CpH(g)", "rev-vdW-DF2": [0.91, 0.91, 8.3, 9.8, 10.9], "r²SCAN+rVV10": [0.89, 0.89, 8.5, 10.0, 11.0], "optB88-vdW": [0.96, 0.96, 7.7, 9.4, 10.5], "RPBE": [0.06, 0.06, 13.0, 13.1, 13.1], "log10_prefactor": 17.8}, {"step": "CO* → CO(g)", "times": "4", "rev-vdW-DF2": [0.96, 0.96, 6.3, 7.9, 9.0], "r²SCAN+rVV10": [0.94, 0.94, 6.5, 8.1, 9.2], "optB88-vdW": [0.9, 0.9, 6.9, 8.4, 9.5], "RPBE": [0.51, 0.51, 11.1, 11.9, 12.4], "log10_prefactor": 16.4}, {"step": "Ta* → Ta(s)", "reaction_energy_eV": {"rev-vdW-DF2": -2.2, "r²SCAN+rVV10": -2.41, "optB88-vdW": -2.14, "RPBE": -2.03}}, {"step": "1/3 Ta(s) + Al* → 1/3 Al3Ta(s)", "times": "3", "reaction_energy_eV": {"rev-vdW-DF2": -0.67, "r²SCAN+rVV10": -0.83, "optB88-vdW": -0.65, "RPBE": -0.67}}]}, {"dose": "Al(CH3)3", "sum": "Ta(cyclo[CCHCHCHCH])* + 3 Al(CH3)3(g) → Ta(Cp)* + 3 Al* + 5/2 C2H4(g) + 4 CH4(g)", "steps": [{"step": "Al(CH3)3(g) → Al(CH3)3*", "times": "3", "rev-vdW-DF2": [-1.18, 0.0, 5.0, 4.9, 4.9], "r²SCAN+rVV10": [-1.39, 0.0, 5.0, 4.9, 4.9], "optB88-vdW": [-1.12, 0.0, 5.0, 4.9, 4.9], "RPBE": [-0.26, 0.0, 1.8, 1.5, 1.3]}, {"step": "Al(CH3)3* → Al(CH3)2* + CH3*", "times": "3", "rev-vdW-DF2": [0.18, 0.31, 9.4, 10.0, 10.4], "r²SCAN+rVV10": [0.34, 0.38, 8.7, 9.4, 9.8], "optB88-vdW": [0.12, 0.29, 9.6, 10.2, 10.5], "RPBE": [0.01, 0.27, 9.8, 10.3, 10.7], "bonds_at_the_saddle": "Al–C 3.39 Å", "log10_prefactor": 12.7}, {"step": "Al(CH3)2* → Al(CH3)* + CH3*", "times": "3", "note": "Its lowest proposed path had no saddle. Any further barrier is the height of a pose on that path over the lowest one.", "rev-vdW-DF2": [0.3, 0.3, 11.1, 11.7, 12.2], "r²SCAN+rVV10": [0.37, 0.37, 10.3, 11.1, 11.7], "optB88-vdW": [0.3, 0.3, 11.0, 11.7, 12.1], "RPBE": [0.17, 0.17, 12.4, 12.7, 12.9], "log10_prefactor": 14.3}, {"step": "Al(CH3)* → Al* + CH3*", "times": "3", "rev-vdW-DF2": [-0.06, 0.55, 6.1, 7.0, 7.7], "r²SCAN+rVV10": [0.07, 0.65, 5.0, 6.2, 7.0], "optB88-vdW": [-0.09, 0.56, 6.0, 7.0, 7.7], "RPBE": [-0.04, 0.62, 5.3, 6.4, 7.2], "bonds_at_the_saddle": "Al–C 2.16 Å", "log10_prefactor": 11.9}, {"step": "CH3* → CH2* + H*", "times": "5", "rev-vdW-DF2": [0.58, 1.52, -2.6, 0.0, 1.8], "r²SCAN+rVV10": [0.62, 1.48, -2.1, 0.3, 2.1], "optB88-vdW": [0.56, 1.65, -4.0, -1.2, 0.8], "RPBE": [0.72, 1.81, -5.6, -2.6, -0.4], "bonds_at_the_saddle": "C–H 1.67 Å", "log10_prefactor": 13.3}, {"step": "CH2* → CH* + H*", "times": "5", "rev-vdW-DF2": [0.64, 0.91, 4.9, 6.4, 7.4], "r²SCAN+rVV10": [0.69, 0.93, 4.8, 6.3, 7.4], "optB88-vdW": [0.64, 0.97, 4.3, 5.9, 7.0], "RPBE": [0.8, 1.09, 3.0, 4.8, 6.1], "bonds_at_the_saddle": "C–H 1.81 Å", "log10_prefactor": 14.4}, {"step": "Ta(cyclo[CCHCHCHCH])* + H* → Ta(Cp)*", "rev-vdW-DF2": [-0.81, 0.94, 3.4, 5.2, 6.4], "r²SCAN+rVV10": [-0.97, 0.95, 3.3, 5.0, 6.3], "optB88-vdW": [-0.79, 1.01, 2.6, 4.5, 5.8], "RPBE": [-1.0, 0.95, 3.3, 5.0, 6.3], "bonds_at_the_saddle": "C–H 1.58 Å", "log10_prefactor": 13.4}, {"step": "CH3* + H* → CH4*", "times": "4", "rev-vdW-DF2": [-0.53, 1.15, 0.7, 2.9, 4.4], "r²SCAN+rVV10": [-0.6, 1.15, 0.7, 2.9, 4.4], "optB88-vdW": [-0.49, 1.23, -0.1, 2.2, 3.8], "RPBE": [-0.67, 1.16, 0.6, 2.8, 4.3], "bonds_at_the_saddle": "C–H 1.61 Å", "log10_prefactor": 13.0}, {"step": "CH4* → CH4(g)", "times": "4", "rev-vdW-DF2": [0.13, 0.13, 11.4, 11.4, 11.5], "r²SCAN+rVV10": [0.14, 0.14, 11.4, 11.4, 11.4], "optB88-vdW": [0.17, 0.17, 11.1, 11.2, 11.2], "RPBE": [-0.05, 0.0, 13.0, 13.0, 12.8], "log10_prefactor": 12.6}, {"step": "2 CH* → C2H2*", "times": "5/2", "rev-vdW-DF2": [-0.13, 0.72, 5.7, 7.0, 7.9], "r²SCAN+rVV10": [-0.2, 0.7, 5.9, 7.2, 8.1], "optB88-vdW": [-0.04, 0.8, 4.8, 6.3, 7.3], "RPBE": [-0.25, 0.72, 5.7, 7.0, 8.0], "bonds_at_the_saddle": "C–C 2.04 Å", "log10_prefactor": 13.3}, {"step": "C2H2* + H* → CH2CH*", "times": "5/2", "rev-vdW-DF2": [-0.57, 0.4, 8.8, 9.6, 10.1], "r²SCAN+rVV10": [-0.63, 0.39, 8.9, 9.6, 10.1], "optB88-vdW": [-0.59, 0.47, 8.1, 9.0, 9.6], "RPBE": [-0.79, 0.44, 8.3, 9.2, 9.7], "bonds_at_the_saddle": "C–H 1.62 Å", "log10_prefactor": 13.1}, {"step": "CH2CH* + H* → C2H4*", "times": "5/2", "rev-vdW-DF2": [-0.54, 0.43, 8.1, 8.9, 9.4], "r²SCAN+rVV10": [-0.49, 0.44, 8.0, 8.8, 9.3], "optB88-vdW": [-0.56, 0.48, 7.5, 8.4, 9.0], "RPBE": [-0.6, 0.54, 6.9, 7.9, 8.6], "bonds_at_the_saddle": "C–H 1.53 Å", "log10_prefactor": 12.6}, {"step": "C2H4* → C2H4(g)", "times": "5/2", "rev-vdW-DF2": [0.63, 0.63, 10.1, 11.2, 11.9], "r²SCAN+rVV10": [0.6, 0.6, 10.4, 11.4, 12.1], "optB88-vdW": [0.68, 0.68, 9.6, 10.7, 11.5], "RPBE": [0.16, 0.16, 13.0, 13.1, 13.1], "log10_prefactor": 16.7}]}]}, "competing_reactions": {"fastest_steps_of_each_reactant_and_ligand": {"TaCp(CO)4*": [{"step": "TaCp(CO)4* → TaCp(CO)4(g)", "rev-vdW-DF2": [0.85, 0.85, 9.7, 11.2, 12.3], "r²SCAN+rVV10": [0.93, 0.93, 8.9, 10.6, 11.7], "optB88-vdW": [0.89, 0.89, 9.3, 10.9, 12.0], "RPBE": [-1.12, 0.0, 13.0, 13.1, 13.1], "log10_prefactor": 18.7}, {"step": "TaCp(CO)4* → TaCp(CO)3* + CO*", "values": "as above"}, {"step": "TaCp(CO)4* → Ta(CO)4* + (Cp)*", "rev-vdW-DF2": [-1.1, 0.75, 6.0, 7.3, 8.3], "r²SCAN+rVV10": [-1.06, 0.91, 4.3, 5.9, 7.1], "optB88-vdW": [-1.07, 0.64, 7.3, 8.3, 9.1], "RPBE": [-1.45, 0.57, 8.0, 9.0, 9.6], "bonds_at_the_saddle": "Ta–C 2.61 Å", "log10_prefactor": 13.9}], "Al(CH3)3*": [{"step": "Al(CH3)3* → Al(CH3)2* + CH3*", "values": "as above"}, {"step": "Al(CH3)3* → Al(CH3)3(g)", "rev-vdW-DF2": [1.18, 1.18, 6.5, 8.5, 9.9], "r²SCAN+rVV10": [1.39, 1.39, 4.2, 6.6, 8.3], "optB88-vdW": [1.12, 1.12, 7.0, 9.0, 10.3], "RPBE": [0.26, 0.26, 13.0, 13.1, 13.1], "log10_prefactor": 18.8}], "(Cp)*": [{"step": "(Cp)* → cyclo[CCHCHCHCH]* + H*", "rev-vdW-DF2": [0.9, 1.55, -2.2, 0.4, 2.2], "r²SCAN+rVV10": [0.96, 1.54, -2.1, 0.5, 2.3], "optB88-vdW": [0.85, 1.66, -3.4, -0.6, 1.4], "RPBE": [0.92, 1.75, -4.3, -1.4, 0.7], "bonds_at_the_saddle": "C–H 1.59 Å", "log10_prefactor": 14.0}], "CO*": [{"step": "CO* → CO(g)", "values": "as above"}, {"step": "CO* → C* + O*", "rev-vdW-DF2": [-0.78, 0.78, 4.2, 5.5, 6.5], "r²SCAN+rVV10": [-0.87, 0.84, 3.4, 4.9, 6.0], "optB88-vdW": [-0.95, 0.67, 5.3, 6.5, 7.3], "RPBE": [-0.39, 1.1, 0.7, 2.7, 4.0], "bonds_at_the_saddle": "C–O 1.84 Å", "log10_prefactor": 12.3}], "CH3*": [{"step": "CH3* → CH2* + H*", "values": "as above"}, {"step": "CH3* → CH3(g)", "rev-vdW-DF2": [2.13, 2.13, -6.2, -2.5, 0.1], "r²SCAN+rVV10": [1.94, 1.94, -4.2, -0.8, 1.5], "optB88-vdW": [2.14, 2.14, -6.3, -2.6, 0.0], "RPBE": [1.8, 1.8, -2.7, 0.4, 2.6], "log10_prefactor": 16.2}]}, "the_precursor_alone": {"about": "One dose and purge of the precursor on the clean face at 400 °C, in rev-vdW-DF2's simulation.", "gases_given_off_less_taken_up_per_nm2": {"CO(g)": 12, "TaCp(CO)4(g)": -2.9, "H2(g)": 0.4, "CpH(g)": 0.028}, "left_on_each_nm2": {"Ta(Cp)*": 2.0, "Ta(cyclo[CCHCHCHCH])*": 0.84, "Al*": 0.29}, "one_of_its_routes": "TaCp(CO)4(g) → Ta(Cp)* + 4 CO(g)", "steps": [{"step": "TaCp(CO)4(g) → TaCp(CO)4*", "values": "as above"}, {"step": "TaCp(CO)4* → TaCp(CO)3* + CO*", "values": "as above"}, {"step": "TaCp(CO)3* → TaCp(CO)2* + CO*", "values": "as above"}, {"step": "TaCp(CO)2* → TaCp(CO)* + CO*", "values": "as above"}, {"step": "TaCp(CO)* → Ta(Cp)* + CO*", "values": "as above"}, {"step": "CO* → CO(g)", "times": "4", "values": "as above"}]}, "by_thermodynamics": {"about": "Each reactant's most favourable overall reaction by itself or with the film, whatever its rate, among the calculated solids and this network's gases, by rev-vdW-DF2's free energy at 300 °C.", "TaCp(CO)4": {"reaction": "40/13 Al3Ta(s) + TaCp(CO)4(g) → 4/3 Al2O3(s) + 1.641 Al4C3(s) + 53/13 TaC(s) + 5/2 H2(g)", "electronic energy, and free energy at 200, 300 and 400 °C with each gas at 1 bar, in eV": {"rev-vdW-DF2": [-19.37, -19.75, -19.68, -19.61], "r²SCAN+rVV10": [-20.83, -21.21, -21.14, -21.07], "optB88-vdW": [-20.74, -21.12, -21.04, -20.98], "RPBE": [-13.21, -13.59, -13.51, -13.45]}, "agreement": "The functionals agree on the sign at 300 °C, where they differ by up to 7.63 eV, or 40% of its mean size."}, "Al(CH3)3": {"reaction": "9/13 Al3Ta(s) + Al(CH3)3(g) → 10/13 Al4C3(s) + 9/13 TaC(s) + 9/2 H2(g)", "electronic energy, and free energy at 200, 300 and 400 °C with each gas at 1 bar, in eV": {"rev-vdW-DF2": [-0.05, -2.27, -2.56, -2.87], "r²SCAN+rVV10": [0.1, -2.12, -2.41, -2.71], "optB88-vdW": [-0.29, -2.51, -2.8, -3.1], "RPBE": [1.38, -0.84, -1.13, -1.44]}, "agreement": "The functionals agree on the sign at 300 °C, where they differ by up to 1.67 eV, or 75% of its mean size."}}, "decomposition_in_the_gas": {"method": "Single points in Gaussian bases in our DFT code, on PBE0-D3(BJ) structures, for the single steps that a search with the learned potential OrbMol-v2 found likeliest. Saddles have transition-state theory's rates, and bonds that break without one a ceiling, from rejoining at every collision. The rates are for 10 Pa of the vapour in 100 Pa of N2, and are forward ones alone, so less is lost where the products rejoin. Surfaces, chains and routes of several steps aren't counted, and can be far faster. Against 5 measured rates of silanes' and aluminium alkyls' eliminations at high pressure, the rates were off by a mean factor of 18.1 in ωB97M-V, 19.8 in PBE0-D3(BJ) and 86.0 in r²SCAN-D4. As free-energy barriers, in ωB97M-V, 8 differences between them of over 0.2 eV (0.68 on average) were 29% off, and 100% had the right sign. So ωB97M-V missed our pass mark (tenfold, with differences under 50% off and 85% right in sign). No transition metal's rate was checked, nor the slowing at low pressure. These rates aren't in the simulation.", "TaCp(CO)4": {"fastest_at_400_°C": "TaCp(CO)4 → TaCp(CO)3 + CO", "doubts": ["Some of these results are doubtful; see the notes after them."], "log10 of a ceiling on the calculated channels' forward rate per second at 200, 300 and 400 °C": {"ωB97M-V": [-0.8, 2.6, 4.9], "PBE0-D3(BJ)": [-5.3, -1.1, 1.8], "r²SCAN-D4": [-6.6, -2.2, 0.9], "ωB97M(2)": [-4.7, -0.6, 2.2], "CCSD(T)": [-3.4, 0.5, 3.1]}, "notes_on_the_results": {"doubts": ["The fastest channel, TaCp(CO)4 → TaCp(CO)3 + CO, needs a change of spin, so its real rate may be lower by many powers of ten."]}}, "Al(CH3)3": {"fastest_at_400_°C": "Al(CH3)3 → Al(CH3)2 + CH3", "log10 of a ceiling on the calculated channels' forward rate per second at 200, 300 and 400 °C": {"ωB97M-V": [-21.6, -14.8, -9.9], "PBE0-D3(BJ)": [-18.9, -12.6, -8.1], "r²SCAN-D4": [-17.6, -11.4, -7.1], "ωB97M(2)": [-21.1, -14.3, -9.6], "CCSD(T)": [-20.3, -13.7, -9.0]}}}}, "simulated_growth": {"about": "Simulated every 25 °C. Growth is the metal's atoms a nm² in the last cycle, and counts from 0.15. It's unlimited, as in chemical vapour deposition, if it's over 30 or if a dose of the precursor by itself still deposits over a quarter as much after 200 to 1,900 s of it, on the shared steps, which lack any traps or routes that this cycle's add. That deposit may then still be changing, by tenfold or more. What one reactant deposits otherwise is named at about that share, and etching is a net loss of the metal. Such rates assume an endless supply of gas. Self-limited growth needn't be saturated, since the cycle may clear the residues that stop a reactant by itself. A window is where growth is self-limited, the metal's share of the deposit is within 9 at.% of the film's, the precursor doesn't go on depositing with its residues, and no foreign solid is named. One is named only if it's favoured at the end of every dose (in unlimited growth, of the precursor's), among the elements and the incomplete set of compounds, nearly all binary, that were calculated. The face also has to hold over one atom a nm² of each of its foreign elements, even if only in whole ligands, so a solid may be favoured within a window too. Of several, the one that gains most for each of its atoms is named, though another may be more stable. All four functionals put every checked deposition from a halide, a carbonyl or RuO4 too far uphill, by about half of its enthalpy's mean size, so a lack of growth, or etching, may be false even where they agree.", "doubt": "The precursor's carbon has no sink in the model's main runs, so any that stays shuts the face, and limits the growth by assumption. A lack of deposition by the precursor alone, or a window's upper end, is therefore no sign that it's stable. In the other limit, if its carbon can also become graphite with no barrier, which may be too easy, the precursor alone first goes on depositing at 550 °C in rev-vdW-DF2. Only bare C atoms and chains become graphite, so any other fragments can jam the face, and delay that by over 100 K.", "rev-vdW-DF2": {"outcomes": {"50 to 225 °C": "no growth of Al3Ta, with solid TaC favoured", "250 to 275 °C": "no growth of Al3Ta, with solid TaC favoured; the co-reactant by itself, from the clean face, goes on depositing its own metal", "300 °C": "no growth of Al3Ta, with solid C favoured; the co-reactant by itself, from the clean face, goes on depositing its own metal", "325 °C": "no growth of Al3Ta, with solid C favoured", "350 °C": "no growth of Al3Ta, with solid C favoured; the co-reactant by itself, from the clean face, goes on depositing its own metal", "375 to 500 °C": "the cycles deposit an excess of the co-reactant's metal, with solid C favoured; the co-reactant by itself, from the clean face, goes on depositing its own metal", "525 to 575 °C": "no growth of Al3Ta, with solid C favoured; the co-reactant by itself, from the clean face, goes on depositing its own metal", "600 to 650 °C": "the cycles deposit an excess of the co-reactant's metal, with solid C favoured; the co-reactant by itself, from the clean face, goes on depositing its own metal"}, "°C": [100, 150, 200, 250, 300, 350, 400], "Ta in a cycle": [0, 0, 0, 0, 0, 0, 0], "Al in a cycle": [0, 0, 0, 0, 0, 0.37, 3.7], "Ta from the precursor alone, with no sink for its carbon": [0, 0, 0, 0, 0, 0, 0], "Ta from the precursor alone, if its residues can form solids, and its carbon graphite, with no barrier": [0, 0, 0, 0, 0, 0, 0], "atoms from Al(CH3)3 alone, in one dose after a long exposure of the clean face": [0, 0, 0, 0.3, 2.4, 0.36, 3.6], "still_changing_in_the_last_cycle": "325, 475 to 525 and 625 to 650 °C", "C left in broken ligands by its first dose": [0.007, 0.0086, 0.0077, 0.019, 0.21, 1.6, 4.2], "at_350_°C_where_the_cycles_give_no_growth": {"left_on_each_nm2": {"Al*": 17, "Ta(Cp)*": 2.1, "Ta(cyclo[CCHCHCHCH])*": 0.76, "CCC*": 0.12}, "most_limiting_step": "The face is still slowly filling with C, of which the doses remove less than they bring."}}, "r²SCAN+rVV10": {"outcomes": {"50 to 150 °C": "no growth of Al3Ta, with solid TaC favoured", "175 to 225 °C": "no growth of Al3Ta, with solid C favoured", "250 to 300 °C": "no growth of Al3Ta, with solid C favoured; the co-reactant by itself, from the clean face, goes on depositing its own metal", "325 to 650 °C": "the cycles deposit an excess of the co-reactant's metal, with solid C favoured; the co-reactant by itself, from the clean face, goes on depositing its own metal"}, "°C": [100, 150, 200, 250, 300, 350, 400], "Ta in a cycle": [0, 0, 0, 0, 0, 0, 0], "Al in a cycle": [0, 0, 0, 0, 0.77, 8.7, 69], "Ta from the precursor alone, with no sink for its carbon": [0, 0, 0, 0, 0, 0, 0], "Ta from the precursor alone, if its residues can form solids, and its carbon graphite, with no barrier": [0, 0, 0, 0, 0, 0, 0], "atoms from Al(CH3)3 alone, in one dose after a long exposure of the clean face": [0, 0, 0, 0.21, 2.5, 18, 69], "still_changing_in_the_last_cycle": "500 to 625 °C", "C left in broken ligands by its first dose": [0, 0, 0, 0, 0.0079, 0.048, 0.46], "at_300_°C_where_the_cycles_give_no_growth": {"left_on_each_nm2": {"Al*": 14, "Ta(Cp)*": 2.7, "TaCp(CO)*": 0.16}, "most_limiting_step": "TaCp(CO)3* → Ta(CO)3* + (Cp)*, in the dose and purge of TaCp(CO)4. Its barrier on the bare face is 1.66 eV. Made ten times faster both ways, it raises the growth a few cycles later from 2.2e-07 to 1.1e-06, the most of 39 tried that pile up no residue. Over the last 20 of 200 more cycles the mean growth is 7.1e-07 with that haste, and 1.2e-07 without."}}, "optB88-vdW": {"outcomes": {"50 to 300 °C": "no growth of Al3Ta, with solid TaC favoured", "325 °C": "no growth of Al3Ta, with solid C favoured", "350 to 375 °C": "no growth of Al3Ta, with solid C favoured; the co-reactant by itself, from the clean face, goes on depositing its own metal", "400 to 475 °C": "the cycles deposit an excess of the co-reactant's metal, with solid C favoured; the co-reactant by itself, from the clean face, goes on depositing its own metal", "500 to 575 °C": "no growth of Al3Ta, with solid C favoured; the co-reactant by itself, from the clean face, goes on depositing its own metal", "600 to 650 °C": "the cycles deposit an excess of the co-reactant's metal, with solid C favoured; the co-reactant by itself, from the clean face, goes on depositing its own metal"}, "°C": [100, 150, 200, 250, 300, 350, 400], "Ta in a cycle": [0, 0, 0, 0, 0, 0, 0], "Al in a cycle": [0, 0, 0, 0, 0, 0.28, 2.8], "Ta from the precursor alone, with no sink for its carbon": [0, 0, 0, 0, 0, 0, 0], "Ta from the precursor alone, if its residues can form solids, and its carbon graphite, with no barrier": [0, 0, 0, 0, 0, 0, 0], "atoms from Al(CH3)3 alone, in one dose after a long exposure of the clean face": [0, 0, 0, 0, 0.02, 0.28, 2.8], "still_changing_in_the_last_cycle": "475 to 500 and 625 to 650 °C", "C left in broken ligands by its first dose": [0.039, 0.04, 0.023, 0.024, 0.18, 1.6, 4.3], "at_375_°C_where_the_cycles_give_no_growth": {"left_on_each_nm2": {"Al*": 17, "Ta(cyclo[CCHCHCHCH])*": 1.7, "Ta(Cp)*": 1.2}, "most_limiting_step": "The face is still slowly filling with C, of which the doses remove less than they bring."}}, "RPBE": {"outcomes": {"50 to 275 °C": "no growth of Al3Ta", "300 to 325 °C": "no growth of Al3Ta; the co-reactant by itself, from the clean face, goes on depositing its own metal", "350 to 650 °C": "the cycles deposit an excess of the co-reactant's metal; the co-reactant by itself, from the clean face, goes on depositing its own metal"}, "°C": [100, 150, 200, 250, 300, 350, 400], "Ta in a cycle": [0, 0, 0, 0, 0, 0, 0], "Al in a cycle": [0, 0, 0, 0, 0.27, 3.0, 10], "Ta from the precursor alone, with no sink for its carbon": [0, 0, 0, 0, 0, 0, 0], "Ta from the precursor alone, if its residues can form solids, and its carbon graphite, with no barrier": [0, 0, 0, 0, 0, 0, 0], "atoms from Al(CH3)3 alone, in one dose after a long exposure of the clean face": [0, 0, 0, 0, 0.27, 3.0, 10], "C left in broken ligands by its first dose": [0, 0, 0, 0, 0, 0, 0], "at_325_°C_where_the_cycles_give_no_growth": {"left_on_each_nm2": {"Al*": 15}}}, "rev-vdW-DF2, if every adsorbate crowds every other": {"50 to 250 °C": "no growth of Al3Ta, with solid TaC favoured", "275 to 300 °C": "no growth of Al3Ta, with solid C favoured", "325 to 350 °C": "no growth of Al3Ta, with solid C favoured; the co-reactant by itself, from the clean face, goes on depositing its own metal", "375 to 650 °C": "the cycles deposit an excess of the co-reactant's metal, with solid C favoured; the co-reactant by itself, from the clean face, goes on depositing its own metal"}}, "one_simulated_cycle": {"about": "Cycle 100 of rev-vdW-DF2's simulation at 400 °C, on each nm². Only the largest amounts are given.", "doses": [{"dose": "TaCp(CO)4", "gases_given_off_less_taken_up": {"H2(g)": 0.055}, "left_after_its_purge": {"Al*": 17, "Ta(Cp)*": 1.7, "Ta(cyclo[CCHCHCHCH])*": 1.2, "CCC*": 0.24}, "change_in_solids": {}}, {"dose": "Al(CH3)3", "gases_given_off_less_taken_up": {"CH3(g)": 11, "Al(CH3)3(g)": -3.7, "H2(g)": 0.15, "C2H2(g)": 0.099}, "left_after_its_purge": {"Al*": 17, "Ta(Cp)*": 1.8, "Ta(cyclo[CCHCHCHCH])*": 1.1, "CCC*": 0.24}, "change_in_solids": {"Al(s)": 3.7}}], "atoms_still_piling_up_in_each_cycle": {"C": 0.0073}}, "simulated_window_up_to_400_°C": {"rev-vdW-DF2": "none", "r²SCAN+rVV10": "none", "optB88-vdW": "none", "RPBE": "none", "agreement": "No functional has one.", "rev-vdW-DF2, if every adsorbate crowds every other": "none"}}